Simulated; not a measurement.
{"formula": "Y2Cu7Al", "space_group": "P-4m2", "property": "optical response and colour of a metal", "method": {"name": "r²SCAN", "program": "dft", "known_error": "In our tests on 21 metals, its reflectance near 633 nm missed the measured one by 4 percentage points in the median, but by 19 to 28 in copper, TiN and AuAl₂, and in an earlier test by 38 in VN."}, "notes": ["The spectrum is that of independent particles, without local fields or spin–orbit coupling. The free electrons' damping isn't calculated, but taken as 0.1 eV. The transitions between bands are smeared by 0.1 eV, and their lifetimes, which would smooth peaks and dips, are left out.", "A reflectance is a flat surface's at normal incidence, and the colour is that of its mirror reflection in daylight. They and ε are means over polarisations. The film is free-standing and has that mean ε, and the sunlight is AM1.5G. The sphere is far smaller than the wavelength, and a value for a range is a mean over photon energy.", "r²SCAN puts the filled d bands of Cu too high, so any transitions from them begin too low, in a true metal by some tenths of an eV.", "The lowest plasmon is taken as the first energy at which ε₁ rises through zero with an ε₂ under 2, or under 5 if that zero is sharp. The strongest peak of energy loss can lie far higher. Over 8 eV ε₁ often grazes zero, so the plasmon can be many eV wide, and another zero could have counted. Its energy hasn't been tested against measurement."], "values": {"unscreened_plasma_energy_of_free_electrons_eV": 5.34, "least_unscreened_plasma_energy_over_polarisations_eV": 4.07, "polarisation_of_plasmon_and_onset": "across c", "lowest_plasmon_eV": 12.82, "interband_onset_eV": null, "reflectance_percent": {"450 nm": 49, "550 nm": 63, "633 nm": 74, "650 nm": 75}, "permittivity_at_633_nm": {"ε1": -12, "ε2": 9.4}, "interband_ε2": {"0.5 eV": 115, "0.75 eV": 70, "1 eV": 31, "1.25 eV": 22, "1.5 eV": 14, "2 eV": 8.6, "3 eV": 7.5, "5 eV": 6.3}, "plasmonic_quality_−ε1/ε2_at_633_nm": 1.3, "colour_CIELAB": {"L*": 84, "a*": 4, "b*": 14, "C*": 14}, "sunlight_absorbed_by_an_opaque_piece_percent": 27, "daylight_through_a_10_nm_film_percent": 41, "width_of_hyperbolic_range_eV": 0.0, "absorption_of_a_small_sphere_in_water_um2_per_um3": {"400 to 700 nm": 28, "700 to 1350 nm": 3.0}, "mean_interband_ε2_from_800_to_2500_nm": 44}, "structure": {"cell": {"a": 3.826, "c": 10.879}, "sites": [["Y", "2g", 0, 0.5, 0.2434], ["Cu", "1a", 0, 0, 0], ["Cu", "1b", 0.5, 0.5, 0], ["Cu", "1c", 0.5, 0.5, 0.5], ["Cu", "2g", 0, 0.5, 0.6447], ["Cu", "2g", 0, 0.5, 0.8655], ["Al", "1d", 0, 0, 0.5]], "relaxed_in": "r²SCAN", "starting_structure": "a calculated one from the Alexandria database"}, "ground_state": {"method": "r²SCAN", "program": "dft", "energy_above_hull_meV_per_atom": 82, "magnetic_order": "none"}, "notes_on_the_results": {"notes": ["The free electrons' plasma energy is 5.34 eV (5.9 across c and 4.1 along c). The plasmon is given for light polarised across c, where the crystal conducts best. With the transitions between bands, the lowest plasmon lies at 12.82 eV, where that polarisation's ε₁ rises through zero and ε₂, with the free electrons' part, is 0.94.", "For light polarised across c, the ε₂ of the transitions between bands is already over 1 at 0.3 eV, the lowest energy that is looked at, so no onset is given. A clear window, in which it stays under 1 just above the plasmon, is looked for only where the plasmon lies under 5 eV.", "At 633 nm, depending on the polarisation, it reflects 72% across c and 79% along c, a contrast of 6 points by the unrounded values.", "The absorption of a small sphere of it in water has no strong, clear peak between 0.5 and 5 eV, but rises to 81 μm² per μm³ by 5 eV. The sphere's plasmon needs ε₁ near −3.5 and a small ε₂.", "From 2.88 eV to 3.90 eV, ε₁ is negative for one polarisation and positive for another. But to count as hyperbolic it has to be larger in size than ε₂ in both, and no such range is 0.05 eV wide. Within that stretch it comes nearest at 3.24 eV, where ε is −2.9 + 7.4i across c and 1.6 + 8.2i along c."]}, "run_times": {"this_property": ["r²SCAN single point with independent-particle optics (10 atoms, 384 k-points, 192-point k-mesh for the optics, 144 bands, k·p interpolation between the k-points): 2.9 min on 4 vCPUs (Intel Xeon)."]}}